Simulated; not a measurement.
{"formula": "V2RuIr", "space_group": "Cmcm", "property": "Mössbauer parameters", "of": {"nucleus": "193Ir"}, "method": {"name": "r²SCAN", "program": "dft", "known_error": "These runs use the DFT code's usual PAW data, as the ground state did."}, "notes": ["The hyperfine field rests on the calculated magnetic order, leaves out its orbital and dipolar parts, which can be as large, and isn't given as a value. It has hardly been tested at this nucleus, and may be several times off.", "Spin–orbit coupling is left out, which can move the gradients at and beside Ir. In our tests it moved some heavy elements' by next to nothing, and Bi's in Bi₂Se₃ by over half.", "The gradients are those of the magnetic state, whose order, uneven filling of the orbitals or slight distortion can give a site a gradient or an asymmetry that the structure's symmetry forbids.", "The remaining notes are on the crystal's structure and ground state.", "r²SCAN can give a metal moments that are too large, or that the real one lacks, and can choose the wrong order."], "values": {"sites": {"Ir": {"isomer_shift_mm_per_s": 1.53, "quadrupole_splitting_mm_per_s": 0.71, "Vzz_1e21_V_per_m2": 4.33, "asymmetry": 0.6, "Vzz_axis": "along a (towards a neighbouring Ru)", "contact_hyperfine_field_T": null}}}, "structure": {"cell": {"a": 5.788, "b": 6.605, "c": 5.676}, "sites": [["V", "8e", 0.2144, 0, 0], ["Ru", "4c", 0, 0.2808, 0.25], ["Ir", "4c", 0, 0.7187, 0.25]], "relaxed_in": "r²SCAN", "starting_structure": "a calculated one from the Alexandria database"}, "ground_state": {"method": "r²SCAN", "program": "dft", "energy_above_hull_meV_per_atom": 0, "magnetic_order": "antiferromagnetic"}, "notes_on_the_results": {"notes": ["The parameters are for atoms at rest. Velocities are for the γ ray of 73 keV. The splitting has the sign of eQVzz, for the ground level's tabulated quadrupole moment Q of +751 mb (Stone, IAEA, INDC(NDS)-0833, 2021).", "At Ir, a coarser mesh of k-points changes the quadrupole splitting by 0.04 mm/s.", "At Ir the calculation gives a contact hyperfine field of size 11.1 T.", "By Löwdin's projections in the DFT code, Ir's d orbitals hold 7.93 electrons, and dxy + dx²−y² − (dxz + dyz)/2 − dz² is −0.01, with z along the axis of Vzz. These counts move charge from anions to cations, so they compare only between sites with like neighbours, and to about 0.03 electron. A positive imbalance makes Vzz more positive, but uneven p orbitals, which aren't counted, often outweigh it.", "The isomer shift is against Ir metal, from the density at the nucleus by a straight line that is fitted to the measured shifts of 7 sites. So few sites make the known error itself unsure, and five of them are complex ions, which we calculated in salts of our own choice."]}, "run_times": {"this_property": ["r²SCAN single point with electric field gradients (16 atoms, 864 k-points, spin-polarised): 60 s on 16 vCPUs (Intel Xeon).", "r²SCAN single point with electric field gradients on a coarser k-mesh as a check (16 atoms, 420 k-points, spin-polarised): 36 s on 16 vCPUs (Intel Xeon).", "r²SCAN single point (16 atoms, 432 k-points, spin-polarised): 1.7 min on 16 vCPUs (Intel Xeon).", "Together these used 52 vCPU-minutes."]}}